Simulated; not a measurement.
{"material": "Pt₂Si on AlN(10-10)", "family": "contacts to nitride semiconductors", "design": {"semiconductor": "AlN", "face": "(10-10)", "contact": "Pt2Si"}, "name": "Pt₂Si on AlN(10-10)", "semiconductor": "AlN", "semiconductor_face": "(10-10)", "contact": "Pt2Si", "contact_structure": "ThH₂ type", "contact_space_group": "I4/mmm", "spin": "none, so any magnetic order is left out", "terminating_element": null, "segregated_element": null, "method": "Periodic cells of alternating semiconductor and contact, each with two interfaces and its own orientation of the contact, which takes the strain. The learned potential PET-MAD chose each cell's endings and arrangement. Our DFT code then relaxed all but the semiconductor's middle in r²SCAN (PAW, 480 eV). A barrier joins r²SCAN's Fermi level to the bulk's HSE06 band edges through the electrostatic potential in that middle, with spin–orbit coupling in the valence edge. It and the interface energy are means of the cell's two interfaces. The interface energy is against the bulk semiconductor and the strained contact, whose strain energy is the learned potential's, at the chemical potentials given, which are in the middle of any range that is left free, and against the pure element for any added atoms. That with no reservoir has each cell at the potentials that favour it least, of those that the two crystals allow. A relaxation has settled once its forces are under 0.12 eV/Å and the next step promises under 0.03 eV, or once they are under 0.35 eV/Å and two steps have gained under 0.03 eV.", "check_against_measurements": {"summary": "This method failed its comparison with measurements on such contacts. Against published electron barriers of 13 contacts on GaN and AlN, it was 1.16 eV off (root mean square), though studies of n-type and p-type layers differ by more than that among themselves. Within one study, the difference between two contacts was 1.00 eV off, which is worse than the 0.42 eV of predicting none. AlGaN₂, BN, most compounds and interface energies are unchecked. That comparison came before the search was made to favour stoichiometric faces, and a rerun of most of its cases was still worse than predicting none. The calculated gaps of GaN and AlN are 3.15 and 5.61 eV, against a measured 3.43 (Liu et al., MRS Proceedings) and 6.02 (Physical Review B 82, 075208, 2010). So these values are this method's, and aren't known to be a real contact's.", "properties": {}}, "notes": ["every interface is clean and at 0 K; the search lets the outer 3 to 4 Å of each crystal mix, which for a reactive metal can take up most or all of the contact, as that may be only 11 Å thick", "the search is short and can miss the lowest arrangement, and the barriers have no image lowering or band bending", "the k-mesh is shifted to leave out the zone's centre, so states at a band's very edge aren't sampled; a negative barrier means that the Fermi level lies in the band, and its size is rough", "VASP supplied the band edges' small steps from the k-mesh to the true extrema, and the spin–orbit shift", "in choosing the cells, any more or less N than a stoichiometric face has was priced at whichever end of the semiconductor's range of chemical potentials favours it least"], "caution": "Some of these results are doubtful; see the notes after them.", "electron_barrier_eV": 2.33, "hole_barrier_eV": 3.28, "hse06_band_gap_eV": 5.61, "interface_energy_J_per_m2": 1.88, "interface_energy_with_no_reservoir_J_per_m2": 2.42, "values_are": "means over the cells", "cells_without_a_result": 0, "barrier_standard_error_eV": 0.19, "barrier_standard_error_is": "from the 0.27 eV by which such a contact's cells usually scatter", "chemical_potentials_against_the_elements_eV": {"Al": -1.63, "N": -1.63, "Pt": -0.58, "Si": -1.16}, "cells": [{"contact_face": "(001)", "contact_strains_percent": [6.1, -6.3], "area_angstrom2": 61.8, "formula": "Al72N72Pt31Si18", "electron_barrier_eV": 2.44, "hole_barrier_eV": 3.17, "interface_energy_J_per_m2": 1.56, "rough_electron_barriers_at_the_semiconductors_upper_and_lower_faces_from_the_field_in_its_middle_eV": [2.3, 2.59], "k_mesh": [4, 4, 1], "largest_force_eV_per_angstrom": 0.104, "relaxation_settled": true, "thickest_mixed_layer_angstrom": 0.0, "contact_atoms": 49, "contact_atoms_over_3.6_angstrom_from_the_semiconductors": 28, "structure_from_the_learned_potential": {"lattice_angstrom": [[3.106, 4.974, 0.0], [-9.318, 4.974, 0.0], [-3.292, 0.143, 36.918]], "species": ["Si", "Si", "Si", "Si", "Pt", "Pt", "Pt", "Pt", "Pt", "Pt", "Pt", "Si", "Si", "Si", "Al", "Al", "Al", "N", "N", "Al", "N", "N", "N", "N", "Al", "N", "Al", "N", "Al", "Al", "N", "Al", "Al", "N", "Al", "Al", "N", "N", "N", "N", "N", "N", "Al", "Al", "Al", "Al", "Al", "N", "Al", "N", "Al", "N", "Al", "N", "Al", "N", "Al", "N", "Al", "N", "Al", "N", "Al", "N", "Al", "N", "Al", "N", "Al", "N", "Al", "N", "Al", "N", "Al", "N", "Al", "N", "Al", "N", "Al", "N", "Al", "N", "Al", "N", "Al", "N", "Al", "N", "Al", "N", "Al", "N", "Al", "N", "Al", "N", "Al", "N", "Al", "N", "Al", "N", "Al", "N", "Al", "N", "Al", "N", "Al", "N", "Al", "N", "Al", "N", "Al", "N", "Al", "N", "Al", "N", "Al", "N", "Al", "N", "Al", "Al", "Al", "Al", "N", "N", "N", "N", "Al", "N", "N", "Al", "N", "N", "Al", "Al", "Al", "Al", "N", "N", "Al", "Al", "N", "N", "N", "Al", "N", "Al", "N", "N", "Al", "Al", "Si", "Si", "Si", "Pt", "Pt", "Pt", "Pt", "Pt", "Pt", "Pt", "Pt", "Si", "Si", "Si", "Si", "Pt", "Pt", "Pt", "Pt", "Pt", "Pt", "Pt", "Pt", "Si", "Si", "Si", "Si", "Pt", "Pt", "Pt", "Pt", "Pt", "Pt", "Pt", "Pt"], "cartesian_positions_angstrom": [[-4.191, 5.891, -15.542], [-7.985, 4.8, -15.546], [0.624, 3.655, -15.461], [-3.073, 2.553, -15.415], [-4.399, 7.883, -14.244], [1.035, 1.772, -13.951], [2.521, 4.499, -13.991], [-0.16, 5.225, -13.788], [-5.848, 5.263, -13.719], [-2.795, 5.617, -13.594], [-3.04, 2.886, -13.14], [-0.63, 3.057, -12.93], [-6.274, 7.481, -12.881], [-2.481, 7.876, -12.86], [3.064, 4.966, -11.406], [-0.024, 5.092, -11.266], [-6.177, 5.015, -11.232], [-0.093, 3.146, -11.21], [-6.216, 7.985, -11.206], [-3.09, 4.982, -11.162], [-3.022, 8.077, -11.163], [-3.108, 3.14, -10.982], [-7.811, 5.541, -10.432], [1.574, 5.563, -10.388], [1.479, 2.471, -10.36], [-4.653, 5.602, -10.311], [-4.615, 7.468, -10.313], [-1.542, 5.604, -10.282], [-1.572, 2.486, -10.242], [-1.519, 7.469, -10.193], [1.538, 3.066, -8.579], [-7.777, 4.987, -8.555], [1.554, 4.97, -8.55], [-4.654, 8.068, -8.548], [-1.548, 4.971, -8.489], [-4.657, 4.991, -8.493], [-1.542, 3.074, -8.476], [-4.665, 3.102, -8.448], [-0.003, 0.586, -7.654], [-6.23, 5.582, -7.652], [0.015, 5.567, -7.633], [-3.105, 5.58, -7.617], [-6.218, 7.478, -7.644], [0.008, 2.486, -7.609], [-3.115, 7.478, -7.594], [-3.101, 2.494, -7.585], [-3.106, 4.986, -5.815], [-3.104, 3.09, -5.817], [0.005, 4.984, -5.823], [0.006, 3.084, -5.834], [-6.216, 4.995, -5.83], [-3.113, 8.07, -5.824], [0.0, 0.012, -5.832], [-6.214, 8.059, -5.853], [-4.659, 2.501, -4.931], [-1.553, 5.576, -4.931], [-1.553, 2.501, -4.931], [1.553, 5.576, -4.931], [-4.659, 7.475, -4.931], [-4.659, 5.576, -4.931], [1.553, 2.501, -4.931], [-7.765, 5.576, -4.931], [-1.553, 4.988, -3.138], [-1.553, 3.089, -3.138], [1.553, 4.988, -3.138], [1.553, 3.089, -3.138], [-4.659, 4.988, -3.138], [-4.659, 3.089, -3.138], [-7.765, 4.988, -3.138], [-4.659, 8.062, -3.138], [-3.106, 2.501, -2.242], [0.0, 5.576, -2.242], [0.0, 2.501, -2.242], [0.0, 0.602, -2.242], [-3.106, 7.475, -2.242], [-3.106, 5.576, -2.242], [-6.212, 7.475, -2.242], [-6.212, 5.576, -2.242], [0.0, 4.988, -0.448], [0.0, 3.089, -0.448], [0.0, 0.014, -0.448], [-6.212, 8.062, -0.448], [-3.106, 4.988, -0.448], [-3.106, 3.089, -0.448], [-6.212, 4.988, -0.448], [-3.106, 8.062, -0.448], [-1.553, 2.501, 0.448], [1.553, 5.576, 0.448], [1.553, 2.501, 0.448], [-7.765, 5.576, 0.448], [-4.659, 2.501, 0.448], [-1.553, 5.576, 0.448], [-4.659, 7.475, 0.448], [-4.659, 5.576, 0.448], [1.553, 4.988, 2.242], [1.553, 3.089, 2.242], [-7.765, 4.988, 2.242], [-4.659, 8.062, 2.242], [-1.553, 4.988, 2.242], [-1.553, 3.089, 2.242], [-4.659, 4.988, 2.242], [-4.659, 3.089, 2.242], [0.0, 2.501, 3.138], [0.0, 0.602, 3.138], [-6.212, 7.475, 3.138], [-6.212, 5.576, 3.138], [-3.106, 2.501, 3.138], [0.0, 5.576, 3.138], [-3.106, 7.475, 3.138], [-3.106, 5.576, 3.138], [0.0, 0.014, 4.931], [-6.212, 8.062, 4.931], [-6.212, 4.988, 4.931], [-3.106, 8.062, 4.931], [0.0, 4.988, 4.931], [0.0, 3.089, 4.931], [-3.106, 4.988, 4.931], [-3.106, 3.089, 4.931], [1.547, 2.504, 5.818], [-7.764, 5.58, 5.825], [-4.657, 7.469, 5.808], [-4.657, 5.572, 5.842], [-1.553, 2.503, 5.827], [1.55, 5.578, 5.839], [-4.654, 2.503, 5.826], [-1.554, 5.576, 5.844], [-7.77, 4.98, 7.59], [-4.646, 4.983, 7.62], [1.544, 4.988, 7.618], [-1.546, 4.985, 7.623], [-4.653, 8.055, 7.611], [1.534, 3.091, 7.628], [-1.553, 3.087, 7.643], [-4.64, 3.087, 7.648], [-6.22, 7.461, 8.456], [-6.222, 5.568, 8.504], [0.01, 0.598, 8.506], [-3.1, 7.474, 8.492], [-3.096, 5.58, 8.55], [-0.005, 5.563, 8.559], [-3.087, 2.49, 8.544], [-0.01, 2.493, 8.536], [-6.255, 5.002, 10.264], [-6.244, 9.932, 10.258], [-6.211, 8.028, 10.249], [-3.118, 8.094, 10.31], [-3.038, 4.992, 10.319], [0.015, 4.947, 10.342], [-3.047, 3.118, 10.376], [-0.047, 3.055, 10.387], [-4.668, 5.559, 11.132], [-4.676, 7.491, 11.151], [1.572, 5.486, 11.17], [-4.648, 2.662, 11.22], [-1.518, 5.691, 11.225], [-7.796, 5.605, 11.236], [1.558, 2.596, 11.26], [-1.557, 2.377, 11.345], [-8.154, 5.005, 12.848], [-4.754, 5.337, 12.862], [-1.248, 5.77, 12.96], [2.024, 4.178, 13.136], [-4.852, 7.689, 13.604], [-4.671, 3.128, 13.727], [-2.324, 1.766, 13.872], [-0.58, 3.945, 14.175], [0.28, 1.33, 14.563], [-3.066, 5.651, 14.425], [-6.478, 5.084, 14.446], [-7.006, 7.458, 14.743], [1.206, 4.924, 15.575], [-2.619, 3.578, 15.51], [-3.304, 7.781, 15.644], [-5.348, 6.967, 16.565], [-0.079, 0.402, 17.169], [-0.779, 4.317, 17.062], [-4.536, 3.317, 16.998], [-3.039, 5.751, 17.184], [-6.908, 4.592, 17.137], [1.51, 2.916, 16.979], [-2.341, 1.806, 17.093], [-5.036, 5.306, 18.521], [-5.728, 8.414, 18.503], [-0.382, 2.384, 18.503], [-1.151, 6.323, 18.536], [-6.941, 4.331, 19.865], [1.54, 2.987, 19.836], [-2.296, 1.882, 19.979], [-3.04, 5.761, 20.062], [-4.537, 3.293, 19.966], [-5.408, 6.88, 20.408], [-0.033, 0.455, 20.041], [-0.768, 4.356, 19.958]]}, "structure_relaxed_in_r2scan": {"lattice_angstrom": [[3.106, 4.974, 0.0], [-9.318, 4.974, 0.0], [-3.271, 0.161, 36.911]], "species": ["Si", "Si", "Si", "Si", "Pt", "Pt", "Pt", "Pt", "Pt", "Pt", "Pt", "Si", "Si", "Si", "Al", "Al", "Al", "N", "N", "Al", "N", "N", "N", "N", "Al", "N", "Al", "N", "Al", "Al", "N", "Al", "Al", "N", "Al", "Al", "N", "N", "N", "N", "N", "N", "Al", "Al", "Al", "Al", "Al", "N", "Al", "N", "Al", "N", "Al", "N", "Al", "N", "Al", "N", "Al", "N", "Al", "N", "Al", "N", "Al", "N", "Al", "N", "Al", "N", "Al", "N", "Al", "N", "Al", "N", "Al", "N", "Al", "N", "Al", "N", "Al", "N", "Al", "N", "Al", "N", "Al", "N", "Al", "N", "Al", "N", "Al", "N", "Al", "N", "Al", "N", "Al", "N", "Al", "N", "Al", "N", "Al", "N", "Al", "N", "Al", "N", "Al", "N", "Al", "N", "Al", "N", "Al", "N", "Al", "N", "Al", "N", "Al", "N", "Al", "Al", "Al", "Al", "N", "N", "N", "N", "Al", "N", "N", "Al", "N", "N", "Al", "Al", "Al", "Al", "N", "N", "Al", "Al", "N", "N", "N", "Al", "N", "Al", "N", "N", "Al", "Al", "Si", "Si", "Si", "Pt", "Pt", "Pt", "Pt", "Pt", "Pt", "Pt", "Pt", "Si", "Si", "Si", "Si", "Pt", "Pt", "Pt", "Pt", "Pt", "Pt", "Pt", "Pt", "Si", "Si", "Si", "Si", "Pt", "Pt", "Pt", "Pt", "Pt", "Pt", "Pt", "Pt"], "cartesian_positions_angstrom": [[-4.113, 6.027, -15.546], [-7.972, 4.9, -15.484], [0.626, 3.723, -15.47], [-3.053, 2.598, -15.424], [-4.41, 7.962, -14.182], [1.091, 1.879, -14.015], [2.535, 4.563, -13.934], [-0.183, 5.217, -13.738], [-5.809, 5.319, -13.734], [-2.758, 5.708, -13.562], [-3.057, 2.918, -13.142], [-0.617, 3.024, -12.93], [-6.291, 7.526, -12.867], [-2.478, 7.949, -12.852], [3.045, 4.952, -11.406], [-0.032, 5.073, -11.26], [-6.171, 5.045, -11.241], [-0.101, 3.148, -11.18], [-6.226, 7.983, -11.166], [-3.077, 4.999, -11.183], [-3.008, 8.115, -11.133], [-3.104, 3.168, -10.955], [-7.819, 5.543, -10.424], [1.563, 5.567, -10.371], [1.467, 2.467, -10.361], [-4.639, 5.62, -10.304], [-4.606, 7.482, -10.323], [-1.537, 5.617, -10.263], [-1.581, 2.489, -10.249], [-1.512, 7.482, -10.2], [1.534, 3.067, -8.561], [-7.778, 4.99, -8.575], [1.55, 4.971, -8.562], [-4.651, 8.073, -8.535], [-1.55, 4.975, -8.502], [-4.652, 4.999, -8.515], [-1.544, 3.077, -8.46], [-4.663, 3.109, -8.433], [-0.003, 0.586, -7.648], [-6.229, 5.584, -7.65], [0.015, 5.568, -7.623], [-3.105, 5.583, -7.609], [-6.218, 7.48, -7.654], [0.006, 2.487, -7.612], [-3.115, 7.482, -7.6], [-3.102, 2.496, -7.59], [-3.107, 4.986, -5.824], [-3.104, 3.089, -5.805], [0.004, 4.983, -5.831], [0.006, 3.083, -5.822], [-6.216, 4.996, -5.843], [-3.112, 8.071, -5.813], [0.0, 0.01, -5.842], [-6.214, 8.057, -5.843], [-4.659, 2.501, -4.931], [-1.553, 5.576, -4.931], [-1.553, 2.501, -4.931], [1.553, 5.576, -4.931], [-4.659, 7.475, -4.931], [-4.659, 5.576, -4.931], [1.553, 2.501, -4.931], [-7.765, 5.576, -4.931], [-1.553, 4.988, -3.138], [-1.553, 3.089, -3.138], [1.553, 4.988, -3.138], [1.553, 3.089, -3.138], [-4.659, 4.988, -3.138], [-4.659, 3.089, -3.138], [-7.765, 4.988, -3.138], [-4.659, 8.062, -3.138], [-3.106, 2.501, -2.242], [0.0, 5.576, -2.242], [0.0, 2.501, -2.242], [0.0, 0.602, -2.242], [-3.106, 7.475, -2.242], [-3.106, 5.576, -2.242], [-6.212, 7.475, -2.242], [-6.212, 5.576, -2.242], [0.0, 4.988, -0.448], [0.0, 3.089, -0.448], [0.0, 0.014, -0.448], [-6.212, 8.062, -0.448], [-3.106, 4.988, -0.448], [-3.106, 3.089, -0.448], [-6.212, 4.988, -0.448], [-3.106, 8.062, -0.448], [-1.553, 2.501, 0.448], [1.553, 5.576, 0.448], [1.553, 2.501, 0.448], [-7.765, 5.576, 0.448], [-4.659, 2.501, 0.448], [-1.553, 5.576, 0.448], [-4.659, 7.475, 0.448], [-4.659, 5.576, 0.448], [1.553, 4.988, 2.242], [1.553, 3.089, 2.242], [-7.765, 4.988, 2.242], [-4.659, 8.062, 2.242], [-1.553, 4.988, 2.242], [-1.553, 3.089, 2.242], [-4.659, 4.988, 2.242], [-4.659, 3.089, 2.242], [0.0, 2.501, 3.138], [0.0, 0.602, 3.138], [-6.212, 7.475, 3.138], [-6.212, 5.576, 3.138], [-3.106, 2.501, 3.138], [0.0, 5.576, 3.138], [-3.106, 7.475, 3.138], [-3.106, 5.576, 3.138], [0.0, 0.014, 4.931], [-6.212, 8.062, 4.931], [-6.212, 4.988, 4.931], [-3.106, 8.062, 4.931], [0.0, 4.988, 4.931], [0.0, 3.089, 4.931], [-3.106, 4.988, 4.931], [-3.106, 3.089, 4.931], [1.543, 2.502, 5.828], [-7.764, 5.577, 5.811], [-4.657, 7.464, 5.816], [-4.656, 5.566, 5.832], [-1.554, 2.499, 5.84], [1.549, 5.573, 5.828], [-4.653, 2.5, 5.84], [-1.555, 5.572, 5.834], [-7.777, 4.971, 7.588], [-4.648, 4.976, 7.631], [1.533, 4.981, 7.624], [-1.553, 4.978, 7.63], [-4.658, 8.045, 7.602], [1.521, 3.081, 7.623], [-1.561, 3.077, 7.639], [-4.643, 3.08, 7.646], [-6.229, 7.449, 8.464], [-6.23, 5.556, 8.481], [0.004, 0.588, 8.478], [-3.106, 7.469, 8.512], [-3.098, 5.575, 8.54], [-0.016, 5.556, 8.54], [-3.091, 2.486, 8.577], [-0.023, 2.482, 8.564], [-6.272, 4.988, 10.258], [-6.264, 9.908, 10.243], [-6.228, 8.008, 10.228], [-3.134, 8.086, 10.304], [-3.036, 4.994, 10.337], [0.002, 4.926, 10.345], [-3.044, 3.123, 10.378], [-0.071, 3.034, 10.395], [-4.683, 5.547, 11.095], [-4.699, 7.475, 11.162], [1.558, 5.462, 11.111], [-4.656, 2.692, 11.234], [-1.508, 5.718, 11.211], [-7.82, 5.575, 11.189], [1.546, 2.567, 11.266], [-1.579, 2.326, 11.399], [-8.188, 4.96, 12.81], [-4.786, 5.345, 12.844], [-1.207, 5.821, 12.946], [1.995, 4.114, 13.143], [-4.924, 7.652, 13.608], [-4.631, 3.168, 13.759], [-2.297, 1.836, 13.903], [-0.534, 4.121, 14.28], [0.273, 1.345, 14.454], [-3.044, 5.689, 14.336], [-6.535, 5.074, 14.385], [-7.04, 7.453, 14.871], [1.372, 5.068, 15.627], [-2.548, 3.694, 15.591], [-3.313, 7.781, 15.595], [-5.334, 6.993, 16.634], [0.068, 0.662, 17.22], [-0.71, 4.414, 17.121], [-4.524, 3.312, 16.934], [-3.008, 5.775, 17.135], [-6.89, 4.579, 17.104], [1.611, 3.141, 17.049], [-2.278, 1.906, 17.121], [-4.989, 5.266, 18.444], [-5.722, 8.594, 18.454], [-0.319, 2.535, 18.578], [-1.116, 6.388, 18.528], [-6.922, 4.418, 19.92], [1.609, 3.142, 19.902], [-2.259, 1.977, 19.979], [-2.998, 5.819, 20.079], [-4.526, 3.346, 19.937], [-5.348, 6.937, 20.178], [0.023, 0.594, 20.103], [-0.718, 4.474, 20.016]]}}, {"contact_face": "(100)", "contact_strains_percent": [5.4, -6.5], "area_angstrom2": 46.3, "formula": "Al54N54Pt25Si16", "electron_barrier_eV": 2.22, "hole_barrier_eV": 3.39, "interface_energy_J_per_m2": 2.21, "rough_electron_barriers_at_the_semiconductors_upper_and_lower_faces_from_the_field_in_its_middle_eV": [2.44, 2.01], "k_mesh": [6, 4, 1], "largest_force_eV_per_angstrom": 0.075, "relaxation_settled": true, "thickest_mixed_layer_angstrom": 0.0, "contact_atoms": 41, "contact_atoms_over_3.6_angstrom_from_the_semiconductors": 24, "structure_from_the_learned_potential": {"lattice_angstrom": [[-3.106, 4.974, 0.0], [-6.212, -4.974, 0.0], [2.392, 1.215, 38.56]], "species": ["Si", "Si", "Pt", "Pt", "Pt", "Pt", "Pt", "Si", "Si", "Si", "Al", "Al", "N", "Al", "N", "N", "N", "N", "Al", "N", "Al", "Al", "N", "Al", "N", "Al", "Al", "N", "N", "N", "N", "Al", "Al", "Al", "Al", "N", "Al", "N", "Al", "N", "Al", "N", "Al", "N", "Al", "N", "Al", "N", "Al", "N", "Al", "N", "Al", "N", "Al", "N", "Al", "N", "Al", "N", "Al", "N", "Al", "N", "Al", "N", "Al", "N", "Al", "N", "Al", "N", "Al", "N", "Al", "N", "Al", "N", "Al", "N", "Al", "N", "Al", "N", "Al", "N", "Al", "N", "Al", "N", "Al", "N", "Al", "N", "Al", "Al", "Al", "N", "N", "N", "N", "Al", "N", "Al", "Al", "N", "Al", "N", "Al", "N", "Al", "N", "N", "N", "Al", "Al", "N", "Al", "Si", "Si", "Pt", "Pt", "Pt", "Pt", "Si", "Pt", "Pt", "Si", "Pt", "Pt", "Si", "Pt", "Pt", "Si", "Si", "Pt", "Pt", "Pt", "Pt", "Si", "Si", "Pt", "Pt", "Pt", "Pt", "Si", "Si", "Pt", "Pt"], "cartesian_positions_angstrom": [[-2.751, 0.946, -15.442], [-6.213, -0.093, -14.834], [-4.691, -1.975, -14.514], [-7.769, -2.244, -14.391], [-8.171, 0.298, -13.47], [-1.642, 0.075, -13.416], [-4.435, 0.966, -13.517], [-2.809, -2.064, -13.062], [-3.326, 3.09, -12.939], [-6.149, -2.684, -12.841], [-6.237, 0.05, -11.382], [-3.126, 0.064, -11.295], [-6.201, -1.908, -11.26], [-3.086, 5.01, -11.148], [-3.107, -1.887, -11.275], [-3.12, 3.102, -11.159], [-4.696, 0.574, -10.345], [-7.724, 0.601, -10.295], [-4.63, -2.481, -10.315], [-1.571, 0.616, -10.306], [-1.559, 2.496, -10.292], [-4.684, 2.464, -10.304], [-4.656, -1.892, -8.547], [-4.669, 0.004, -8.518], [-7.76, -1.886, -8.531], [-7.749, 0.008, -8.489], [-1.564, 0.002, -8.498], [-4.669, 3.076, -8.54], [-3.116, 0.598, -7.634], [-6.212, -4.379, -7.632], [-6.206, 0.599, -7.618], [-6.208, -2.482, -7.618], [-3.11, 2.495, -7.618], [-6.214, 2.494, -7.611], [-6.209, 0.012, -5.814], [-6.21, -1.887, -5.841], [-3.108, 0.015, -5.819], [-3.107, -1.883, -5.838], [-6.212, -4.961, -5.818], [-3.106, 3.088, -5.841], [-7.765, -2.472, -4.931], [-1.553, 0.602, -4.931], [-4.659, -2.472, -4.931], [-7.765, 0.602, -4.931], [-4.659, 2.501, -4.931], [-4.659, 0.602, -4.931], [-4.659, 0.014, -3.138], [-4.659, -1.885, -3.138], [-1.553, 0.014, -3.138], [-4.659, 3.089, -3.138], [-7.765, 0.014, -3.138], [-7.765, -1.885, -3.138], [-6.212, -2.472, -2.242], [-6.212, -4.371, -2.242], [-3.106, -2.472, -2.242], [-6.212, 0.602, -2.242], [-3.106, 2.501, -2.242], [-3.106, 0.602, -2.242], [-3.106, 0.014, -0.448], [-3.106, -1.885, -0.448], [-6.212, -4.959, -0.448], [-3.106, 3.089, -0.448], [-6.212, 0.014, -0.448], [-6.212, -1.885, -0.448], [-4.659, -2.472, 0.448], [-7.765, 0.602, 0.448], [-4.659, 2.501, 0.448], [-4.659, 0.602, 0.448], [-7.765, -2.472, 0.448], [-1.553, 0.602, 0.448], [-1.553, 0.014, 2.242], [-4.659, 3.089, 2.242], [-7.765, 0.014, 2.242], [-7.765, -1.885, 2.242], [-4.659, 0.014, 2.242], [-4.659, -1.885, 2.242], [-3.106, -2.472, 3.138], [-6.212, 0.602, 3.138], [-3.106, 2.501, 3.138], [-3.106, 0.602, 3.138], [-6.212, -2.472, 3.138], [-6.212, -4.371, 3.138], [-6.212, -4.959, 4.931], [-3.106, 3.089, 4.931], [-6.212, 0.014, 4.931], [-6.212, -1.885, 4.931], [-3.106, 0.014, 4.931], [-3.106, -1.885, 4.931], [-4.661, 2.499, 5.817], [-4.665, 0.6, 5.836], [-7.76, -2.47, 5.821], [-1.551, 0.605, 5.828], [-4.661, -2.472, 5.826], [-7.762, 0.603, 5.84], [-1.545, 0.013, 7.603], [-4.667, 0.005, 7.614], [-7.761, 0.015, 7.621], [-4.665, 3.086, 7.624], [-7.753, -1.881, 7.629], [-4.661, -1.89, 7.642], [-3.109, 0.599, 8.484], [-3.101, 2.493, 8.477], [-6.205, -4.358, 8.523], [-6.214, 2.484, 8.514], [-6.211, -2.463, 8.541], [-6.214, 0.584, 8.566], [-3.084, 0.003, 10.237], [-3.082, 3.102, 10.262], [-3.102, 4.978, 10.285], [-3.121, -1.896, 10.331], [-6.214, 0.004, 10.359], [-6.209, -1.886, 10.403], [-1.558, 0.588, 11.111], [-4.613, 0.698, 11.155], [-4.611, 2.641, 11.199], [-1.588, 2.456, 11.257], [-7.787, 0.557, 11.275], [-4.662, -2.481, 11.311], [-4.236, 0.368, 12.82], [-8.055, 0.156, 13.021], [-1.906, -0.114, 13.155], [-2.604, 2.898, 13.528], [-4.104, -1.812, 13.656], [-6.328, -3.144, 13.97], [-4.898, 2.648, 14.043], [-6.06, 0.57, 14.258], [-2.524, -0.887, 15.847], [-1.625, 1.445, 15.788], [-7.285, -1.149, 15.917], [-4.039, 1.536, 15.971], [-4.942, -0.958, 15.873], [-2.522, 2.742, 17.913], [-5.658, 0.325, 17.877], [-8.011, 0.297, 17.737], [-4.901, 2.841, 17.872], [-4.174, -2.198, 17.814], [-1.024, 0.283, 17.825], [-5.629, -3.459, 19.747], [-2.543, -0.906, 19.902], [-4.892, -0.906, 19.92], [-1.795, 1.527, 19.905], [-4.165, 1.598, 19.875], [-7.236, -0.995, 19.845], [-5.507, 0.512, 21.961], [-2.474, 2.664, 22.032], [-4.99, 2.9, 21.944], [-7.856, 0.274, 21.75], [-0.875, 0.224, 21.828], [-4.345, -2.241, 21.901]]}, "structure_relaxed_in_r2scan": {"lattice_angstrom": [[-3.106, 4.974, 0.0], [-6.212, -4.974, 0.0], [2.345, 1.223, 38.517]], "species": ["Si", "Si", "Pt", "Pt", "Pt", "Pt", "Pt", "Si", "Si", "Si", "Al", "Al", "N", "Al", "N", "N", "N", "N", "Al", "N", "Al", "Al", "N", "Al", "N", "Al", "Al", "N", "N", "N", "N", "Al", "Al", "Al", "Al", "N", "Al", "N", "Al", "N", "Al", "N", "Al", "N", "Al", "N", "Al", "N", "Al", "N", "Al", "N", "Al", "N", "Al", "N", "Al", "N", "Al", "N", "Al", "N", "Al", "N", "Al", "N", "Al", "N", "Al", "N", "Al", "N", "Al", "N", "Al", "N", "Al", "N", "Al", "N", "Al", "N", "Al", "N", "Al", "N", "Al", "N", "Al", "N", "Al", "N", "Al", "N", "Al", "Al", "Al", "N", "N", "N", "N", "Al", "N", "Al", "Al", "N", "Al", "N", "Al", "N", "Al", "N", "N", "N", "Al", "Al", "N", "Al", "Si", "Si", "Pt", "Pt", "Pt", "Pt", "Si", "Pt", "Pt", "Si", "Pt", "Pt", "Si", "Pt", "Pt", "Si", "Si", "Pt", "Pt", "Pt", "Pt", "Si", "Si", "Pt", "Pt", "Pt", "Pt", "Si", "Si", "Pt", "Pt"], "cartesian_positions_angstrom": [[-2.707, 1.016, -15.447], [-6.244, -0.074, -14.873], [-4.697, -1.94, -14.487], [-7.78, -2.152, -14.346], [-8.171, 0.382, -13.464], [-1.66, 0.052, -13.414], [-4.466, 0.912, -13.493], [-2.812, -2.094, -13.059], [-3.362, 3.075, -12.939], [-6.162, -2.634, -12.829], [-6.205, 0.072, -11.397], [-3.137, 0.062, -11.312], [-6.202, -1.888, -11.232], [-3.081, 5.029, -11.177], [-3.105, -1.887, -11.259], [-3.128, 3.12, -11.155], [-4.681, 0.587, -10.308], [-7.716, 0.611, -10.293], [-4.628, -2.478, -10.319], [-1.57, 0.63, -10.311], [-1.565, 2.507, -10.308], [-4.682, 2.47, -10.304], [-4.654, -1.889, -8.533], [-4.665, 0.009, -8.522], [-7.761, -1.88, -8.526], [-7.744, 0.017, -8.511], [-1.564, 0.016, -8.524], [-4.668, 3.088, -8.527], [-3.111, 0.604, -7.624], [-6.211, -4.376, -7.632], [-6.205, 0.602, -7.609], [-6.209, -2.478, -7.627], [-3.109, 2.502, -7.625], [-6.212, 2.497, -7.616], [-6.21, 0.012, -5.821], [-6.211, -1.888, -5.835], [-3.107, 0.017, -5.828], [-3.107, -1.882, -5.83], [-6.212, -4.958, -5.83], [-3.106, 3.089, -5.834], [-7.765, -2.472, -4.931], [-1.553, 0.602, -4.931], [-4.659, -2.472, -4.931], [-7.765, 0.602, -4.931], [-4.659, 2.501, -4.931], [-4.659, 0.602, -4.931], [-4.659, 0.014, -3.138], [-4.659, -1.885, -3.138], [-1.553, 0.014, -3.138], [-4.659, 3.089, -3.138], [-7.765, 0.014, -3.138], [-7.765, -1.885, -3.138], [-6.212, -2.472, -2.242], [-6.212, -4.371, -2.242], [-3.106, -2.472, -2.242], [-6.212, 0.602, -2.242], [-3.106, 2.501, -2.242], [-3.106, 0.602, -2.242], [-3.106, 0.014, -0.448], [-3.106, -1.885, -0.448], [-6.212, -4.959, -0.448], [-3.106, 3.089, -0.448], [-6.212, 0.014, -0.448], [-6.212, -1.885, -0.448], [-4.659, -2.472, 0.448], [-7.765, 0.602, 0.448], [-4.659, 2.501, 0.448], [-4.659, 0.602, 0.448], [-7.765, -2.472, 0.448], [-1.553, 0.602, 0.448], [-1.553, 0.014, 2.242], [-4.659, 3.089, 2.242], [-7.765, 0.014, 2.242], [-7.765, -1.885, 2.242], [-4.659, 0.014, 2.242], [-4.659, -1.885, 2.242], [-3.106, -2.472, 3.138], [-6.212, 0.602, 3.138], [-3.106, 2.501, 3.138], [-3.106, 0.602, 3.138], [-6.212, -2.472, 3.138], [-6.212, -4.371, 3.138], [-6.212, -4.959, 4.931], [-3.106, 3.089, 4.931], [-6.212, 0.014, 4.931], [-6.212, -1.885, 4.931], [-3.106, 0.014, 4.931], [-3.106, -1.885, 4.931], [-4.661, 2.498, 5.825], [-4.665, 0.599, 5.827], [-7.76, -2.471, 5.83], [-1.55, 0.604, 5.818], [-4.662, -2.473, 5.835], [-7.761, 0.601, 5.832], [-1.543, 0.014, 7.605], [-4.67, 0.004, 7.618], [-7.758, 0.015, 7.627], [-4.666, 3.085, 7.618], [-7.754, -1.882, 7.625], [-4.666, -1.892, 7.638], [-3.109, 0.6, 8.461], [-3.103, 2.494, 8.493], [-6.201, -4.355, 8.505], [-6.215, 2.484, 8.526], [-6.216, -2.46, 8.562], [-6.212, 0.583, 8.563], [-3.081, 0.003, 10.226], [-3.086, 3.104, 10.258], [-3.099, 4.975, 10.28], [-3.129, -1.894, 10.314], [-6.212, 0.01, 10.381], [-6.219, -1.877, 10.404], [-1.552, 0.598, 11.056], [-4.595, 0.697, 11.145], [-4.621, 2.654, 11.22], [-1.599, 2.452, 11.281], [-7.796, 0.571, 11.258], [-4.668, -2.481, 11.308], [-4.17, 0.322, 12.8], [-8.083, 0.187, 13.023], [-1.854, -0.207, 13.09], [-2.607, 2.918, 13.542], [-4.12, -1.857, 13.662], [-6.368, -3.133, 13.982], [-4.913, 2.602, 14.046], [-6.015, 0.511, 14.18], [-2.519, -0.873, 15.835], [-1.644, 1.501, 15.799], [-7.259, -1.097, 15.954], [-4.051, 1.55, 15.97], [-4.924, -0.938, 15.926], [-2.518, 2.788, 17.909], [-5.673, 0.359, 17.902], [-8.027, 0.378, 17.735], [-4.883, 2.888, 17.896], [-4.14, -2.156, 17.85], [-1.028, 0.333, 17.822], [-5.647, -3.399, 19.783], [-2.55, -0.886, 19.933], [-4.897, -0.879, 19.906], [-1.794, 1.538, 19.897], [-4.142, 1.634, 19.88], [-7.257, -0.94, 19.855], [-5.601, 0.51, 21.868], [-2.49, 2.691, 21.991], [-4.979, 2.908, 21.974], [-7.921, 0.316, 21.762], [-0.899, 0.262, 21.853], [-4.335, -2.162, 21.922]]}}], "notes_on_the_results": {"notes": ["the search could add or remove atoms at the chemical potentials given, as if from a reservoir, and the interface energy includes what that gained; had the two crystals been their only source, with pure elements left over, the same cells would give 2.42 J/m², or less if those elements reacted in turn", "the learned potential has this contact's own cell up to 4% from r²SCAN's, so its choice of cells, and the strain energy that the interface energy rests on, are less sure"]}, "run_times": ["structure search with the learned potential PET-MAD, 2 runs (149 to 193 atoms): 556 to 650 s each on 16 vCPUs (AMD EPYC).", "r²SCAN relaxation in our DFT code, 2 runs (149 to 193 atoms): 200 to 297 s each on 16 vCPUs (Intel Xeon).", "r²SCAN single point in our DFT code (193 atoms): 1,230 s on 16 vCPUs (Intel Xeon).", "r²SCAN single point in our DFT code (149 atoms): 204 s on 16 vCPUs (Intel Xeon)."]}